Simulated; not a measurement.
{"series": "Responses to fields and strains: Fluorite oxides with 2 La on cation sites, 2 Gd on cation sites and 2 anion vacancies, in a cell of 32 formula units, stress-free", "what_changes": "the host", "about": "These values are gathered from the members' own records, and the series may have further members that aren't given here. A pair of members is compared in the methods that have both. The methods disagree on it if two put it in opposite orders, each by more than any stated margin, and it's otherwise too close to tell if one is within that margin. Signs are counted likewise. A percentage is null where the mean size is within the margin. Agreement between methods doesn't show that they're right.", "quantities": [{"quantity": "the polar phase's mean static permittivity", "methods_and_checks": ["DFT, for one domain at 0 K, from structures that the learned potential PET-MAD proposed. Each functional has its own relaxations. Against measurements, the static permittivity of stress-free cells in r²SCAN+rVV10 had errors of −31 to +145% (8 values) in HfO2 and its alloys and −11 to +27% (6 values) in ZrO2 and its alloys."], "members": [{"member": "Hf0.5Zr0.5O2", "r²SCAN+rVV10": 24.2, "r²SCAN": 25.1, "PBEsol": 25.8, "LDA": 24.6, "HSE06": 24.4}, {"member": "HfO2", "note": "In HSE06 the polar cell lies 25% of the way from the pure phase to the tetragonal phase, so its piezoelectric constants can be far from an undistorted one's.", "r²SCAN+rVV10": 23.3, "r²SCAN": 23.6, "PBEsol": 24.8, "LDA": 24.4, "HSE06": 23.1}, {"member": "ZrO2", "note": "In every method the polar cell lies 30 to 31% of the way from the pure phase to the tetragonal phase, so its piezoelectric constants can be far from an undistorted one's. The polar phase's ions don't respond linearly to fields of ±1 MV/cm in r²SCAN+rVV10, so its linear values may hold only for much smaller ones.", "r²SCAN+rVV10": 30.7, "r²SCAN": 29.2, "PBEsol": 32.3, "HSE06": 27.7}], "agreement": {"margin": 0.3, "all methods": {"on_each_member's_sign": {"agree": 3, "disagree": 0}, "on_each_pair's_order": {"agree": 2, "disagree": 0, "too_close_to_tell": 1}}, "r²SCAN against r²SCAN+rVV10": {"on_each_member's_sign": {"agree": 3, "disagree": 0}, "on_each_pair's_order": {"agree": 3, "disagree": 0}, "mean_difference": -0.1, "mean_absolute_difference_as_percent_of_the_mean_size": 3.5, "mean_absolute_difference_in_changes_between_members_as_percent_of_their_mean_size": 32.4}, "PBEsol against r²SCAN+rVV10": {"on_each_member's_sign": {"agree": 3, "disagree": 0}, "on_each_pair's_order": {"agree": 3, "disagree": 0}, "mean_difference": 1.57, "mean_absolute_difference_as_percent_of_the_mean_size": 6.0, "mean_absolute_difference_in_changes_between_members_as_percent_of_their_mean_size": 1.4}, "HSE06 against r²SCAN+rVV10": {"on_each_member's_sign": {"agree": 3, "disagree": 0}, "on_each_pair's_order": {"agree": 3, "disagree": 0}, "mean_difference": -1.0, "mean_absolute_difference_as_percent_of_the_mean_size": 4.3, "mean_absolute_difference_in_changes_between_members_as_percent_of_their_mean_size": 43.2}, "LDA against r²SCAN+rVV10": {"on_each_member's_sign": {"agree": 2, "disagree": 0}, "on_each_pair's_order": {"agree": 0, "disagree": 0, "too_close_to_tell": 1}, "mean_difference": 0.75, "mean_absolute_difference_as_percent_of_the_mean_size": 3.2, "mean_absolute_difference_in_changes_between_members_as_percent_of_their_mean_size": 77.8}}}, {"quantity": "the polar phase's e33, in C/m²", "methods_and_checks": ["DFT, for one domain at 0 K, from structures that the learned potential PET-MAD proposed. Each functional has its own relaxations. Signs are for an axis along the polarisation, as counted from the fluorite structure. This quantity wasn't checked against measurements in HfO2 or ZrO2."], "members": [{"member": "Hf0.5Zr0.5O2", "r²SCAN": -0.83, "PBEsol": -0.9, "LDA": -1.14, "HSE06": -0.75}, {"member": "HfO2", "note": "In HSE06 the polar cell lies 25% of the way from the pure phase to the tetragonal phase, so its piezoelectric constants can be far from an undistorted one's.", "r²SCAN": -0.76, "PBEsol": -0.74, "LDA": -0.71, "HSE06": -0.66}, {"member": "ZrO2", "note": "In every method the polar cell lies 30 to 31% of the way from the pure phase to the tetragonal phase, so its piezoelectric constants can be far from an undistorted one's. The polar phase's ions don't respond linearly to fields of ±1 MV/cm in r²SCAN+rVV10, so its linear values may hold only for much smaller ones.", "r²SCAN": -0.19, "PBEsol": 0.31, "HSE06": -0.09}]}, {"quantity": "the polar phase's d33 with its plane clamped, in pm/V", "methods_and_checks": ["DFT, for one domain at 0 K, from structures that the learned potential PET-MAD proposed. Each functional has its own relaxations. Signs are for an axis along the polarisation, as counted from the fluorite structure. This quantity wasn't checked against measurements in HfO2 or ZrO2."], "members": [{"member": "Hf0.5Zr0.5O2", "r²SCAN": -2.18, "PBEsol": -2.49, "LDA": -3.06, "HSE06": -1.91}, {"member": "HfO2", "note": "In HSE06 the polar cell lies 25% of the way from the pure phase to the tetragonal phase, so its piezoelectric constants can be far from an undistorted one's.", "r²SCAN": -1.82, "PBEsol": -1.75, "LDA": -1.38, "HSE06": -1.48}, {"member": "ZrO2", "note": "In every method the polar cell lies 30 to 31% of the way from the pure phase to the tetragonal phase, so its piezoelectric constants can be far from an undistorted one's. The polar phase's softest strain has a modulus of 27 GPa in r²SCAN+rVV10, 43 GPa in r²SCAN, 26 GPa in PBEsol and 45 GPa in HSE06, so the constants d that involve it are uncertain. The polar phase's ions don't respond linearly to fields of ±1 MV/cm in r²SCAN+rVV10, so its linear values may hold only for much smaller ones.", "r²SCAN": 0.2, "PBEsol": 3.0, "HSE06": 0.39}]}, {"quantity": "the tetragonal phase's mean static permittivity", "methods_and_checks": ["DFT, for one domain at 0 K, from structures that the learned potential PET-MAD proposed. Each functional has its own relaxations. Against measurements, the static permittivity of stress-free cells in r²SCAN+rVV10 had errors of −31 to +145% (8 values) in HfO2 and its alloys and −11 to +27% (6 values) in ZrO2 and its alloys."], "members": [{"member": "Hf0.5Zr0.5O2", "note": "In every method the tetragonal cell has distorted with the cell's own period, and only 43 to 76% of the Hf and Zr that could have eight bonds keep them. That can halve its permittivity.", "r²SCAN+rVV10": 37.7, "r²SCAN": 39.3, "PBEsol": 39.2, "LDA": 34.5, "HSE06": 37.4}, {"member": "HfO2", "note": "In every method the tetragonal cell has distorted with the cell's own period, and only 43% of the Hf and Zr that could have eight bonds keep them. That can halve its permittivity.", "r²SCAN+rVV10": 33.5, "PBEsol": 35.3, "LDA": 31.3, "HSE06": 39.8}, {"member": "ZrO2", "r²SCAN+rVV10": 35.3, "r²SCAN": 45.1, "PBEsol": 37.2, "LDA": 32.3, "HSE06": 41.4}], "agreement": {"margin": 0.3, "all methods": {"on_each_member's_sign": {"agree": 3, "disagree": 0}, "on_each_pair's_order": {"agree": 1, "disagree": 2}}, "PBEsol against r²SCAN+rVV10": {"on_each_member's_sign": {"agree": 3, "disagree": 0}, "on_each_pair's_order": {"agree": 3, "disagree": 0}, "mean_difference": 1.73, "mean_absolute_difference_as_percent_of_the_mean_size": 4.9, "mean_absolute_difference_in_changes_between_members_as_percent_of_their_mean_size": 9.5}, "LDA against r²SCAN+rVV10": {"on_each_member's_sign": {"agree": 3, "disagree": 0}, "on_each_pair's_order": {"agree": 3, "disagree": 0}, "mean_difference": -2.8, "mean_absolute_difference_as_percent_of_the_mean_size": 7.9, "mean_absolute_difference_in_changes_between_members_as_percent_of_their_mean_size": 23.8}, "HSE06 against r²SCAN+rVV10": {"on_each_member's_sign": {"agree": 3, "disagree": 0}, "on_each_pair's_order": {"agree": 1, "disagree": 2}, "mean_difference": 4.03, "mean_absolute_difference_as_percent_of_the_mean_size": 11.9, "mean_absolute_difference_in_changes_between_members_as_percent_of_their_mean_size": 157.1}, "r²SCAN against r²SCAN+rVV10": {"on_each_member's_sign": {"agree": 2, "disagree": 0}, "on_each_pair's_order": {"agree": 0, "disagree": 1}, "mean_difference": 5.7, "mean_absolute_difference_as_percent_of_the_mean_size": 15.6, "mean_absolute_difference_in_changes_between_members_as_percent_of_their_mean_size": 341.7}}}, {"quantity": "the monoclinic phase's mean static permittivity", "methods_and_checks": ["DFT, for one domain at 0 K, from structures that the learned potential PET-MAD proposed. Each functional has its own relaxations. Against measurements, the static permittivity of stress-free cells in r²SCAN+rVV10 had errors of −31 to +145% (8 values) in HfO2 and its alloys and −11 to +27% (6 values) in ZrO2 and its alloys."], "members": [{"member": "Hf0.5Zr0.5O2", "r²SCAN+rVV10": 19.6, "r²SCAN": 20.2, "PBEsol": 20.6, "LDA": 19.4, "HSE06": 19.5}, {"member": "HfO2", "r²SCAN+rVV10": 18.5, "r²SCAN": 19.1, "PBEsol": 19.6, "LDA": 18.5, "HSE06": 18.4}, {"member": "ZrO2", "r²SCAN+rVV10": 20.7, "r²SCAN": 21.1, "PBEsol": 21.4, "LDA": 20.1, "HSE06": 20.2}], "agreement": {"margin": 0.2, "all methods": {"on_each_member's_sign": {"agree": 3, "disagree": 0}, "on_each_pair's_order": {"agree": 3, "disagree": 0}}, "r²SCAN against r²SCAN+rVV10": {"on_each_member's_sign": {"agree": 3, "disagree": 0}, "on_each_pair's_order": {"agree": 3, "disagree": 0}, "mean_difference": 0.533, "mean_absolute_difference_as_percent_of_the_mean_size": 2.7, "mean_absolute_difference_in_changes_between_members_as_percent_of_their_mean_size": 9.1}, "PBEsol against r²SCAN+rVV10": {"on_each_member's_sign": {"agree": 3, "disagree": 0}, "on_each_pair's_order": {"agree": 3, "disagree": 0}, "mean_difference": 0.933, "mean_absolute_difference_as_percent_of_the_mean_size": 4.8, "mean_absolute_difference_in_changes_between_members_as_percent_of_their_mean_size": 18.2}, "LDA against r²SCAN+rVV10": {"on_each_member's_sign": {"agree": 3, "disagree": 0}, "on_each_pair's_order": {"agree": 3, "disagree": 0}, "mean_difference": -0.267, "mean_absolute_difference_as_percent_of_the_mean_size": 1.4, "mean_absolute_difference_in_changes_between_members_as_percent_of_their_mean_size": 27.3}, "HSE06 against r²SCAN+rVV10": {"on_each_member's_sign": {"agree": 3, "disagree": 0}, "on_each_pair's_order": {"agree": 3, "disagree": 0}, "mean_difference": -0.233, "mean_absolute_difference_as_percent_of_the_mean_size": 1.2, "mean_absolute_difference_in_changes_between_members_as_percent_of_their_mean_size": 18.2}}}]}